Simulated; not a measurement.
{"title": "Zn(C₂H₅)₂(g) → ZnC₂H₅* + C₂H₅*, at the two atoms of one dimer (bare As and bare As) on GaAs(001)-β2(2×4)", "sort": "dissociative adsorption", "process": "epitaxy on GaAs from the vapour, or its doping, pretreatment or contamination", "equation": "Zn(C₂H₅)₂(g) → ZnC₂H₅* + C₂H₅*", "surface": "GaAs(001)-β2(2×4): two As dimers on top and one in a trench. It is clean. The site is the two atoms of one dimer (As and As), which are bare. That dimer is a top one. In the equation, * marks a group on the surface.", "molecules": ["diethylzinc"], "series": [{"series": "dissociative adsorption, as the reaction changes (crystal: GaAs; face: (001)-β2(2×4); cover of the other sites: none; at the two atoms of one dimer (bare As and bare As))", "what_changes": "the reaction", "here": "Zn(C₂H₅)₂(g) → ZnC₂H₅* + C₂H₅*"}, {"series": "dissociative adsorption, as the face changes (reaction: Zn(C₂H₅)₂(g) → ZnC₂H₅* + C₂H₅*; crystal: GaAs; cover of the other sites: none)", "what_changes": "the face", "here": "(001)-β2(2×4), at the two atoms of one dimer (bare As and bare As)"}, {"series": "dissociative adsorption, as the crystal changes (reaction: Zn(C₂H₅)₂(g) → ZnC₂H₅* + C₂H₅*; face: (001)-β2(2×4); cover of the other sites: none; at the two atoms of one dimer (bare As and bare As))", "what_changes": "the crystal", "here": "GaAs"}, {"series": "dissociative adsorption, as the site changes (reaction: Zn(C₂H₅)₂(g) → ZnC₂H₅* + C₂H₅*; crystal: GaAs; face: (001)-β2(2×4); cover of the other sites: none)", "what_changes": "the site", "here": "at the two atoms of one dimer (bare As and bare As)"}], "method": {"slab": "The slab has 7 atomic layers, and was built at the bulk's r²SCAN+rVV10 lattice constants. Its lowest two layers are held, as is the underside's ending of H on three dangling bonds in four. The top's reconstruction and cover were chosen, and weren't tested against others. For this record DFT relaxed all but the 56 held atoms of the slab's 124 (Ga₄₄As₅₆H₂₄), in a periodic cell of 15.97 by 15.97 Å at 90° (2.55 nm²) that is 27.5 Å high.", "dft": "Plane-wave PAW DFT in our DFT code, with a cutoff of 510 eV (around which the plane waves fade out), the single k-point (0.25, 0.25), Gaussian smearing of 0.02 eV and a dipole correction. Each gas is one molecule in a box, at the same cutoff. Structures were converged on r²SCAN+rVV10's own forces, to 0.03 eV/Å unless a doubt says otherwise, by our optimiser, in which a learned potential only chooses the next point. Each energy is then a single point with a search for lower electronic states, magnetic ones included. The values in HSE06-D3(BJ), rev-vdW-DF2 and RPBE are such single points on r²SCAN+rVV10's structures, and not those methods' own minima or saddles. RPBE has no dispersion term, so can put a state that dispersion binds, as it does a large adsorbed molecule, far too high.", "search": "Paths were searched with the potential PET-MAD (PET-MAD-S 1.6, learned from r²SCAN without spin), with D3(BJ) added. From 2 choices of reacting atoms it relaxed 336 poses with the bonds half made, tried to climb from 48 of them to saddles, and drove the bonds from 30 other starts, and found 28 paths, repeats included. 4 of the lowest paths were then tried in DFT. The record gives one that runs downhill from the gas if there is one, and otherwise the lowest, preferring those without side reactions. Each saddle has a negative curvature in DFT, and was followed down on both sides. A lower path, or another reaction altogether, may exist. Any barrier between the gas and the path's start wasn't searched for in DFT.", "warnings": "The optimiser's points go through the program's interface for dynamics, which can warn of a trajectory's energy whenever the search jumps to an unrelated structure. A real change of electronic state at a given structure shows against its single point, and is then listed as a doubt."}, "known_errors": ["This sort of step missed our check against measurements. Against 3 measured activation energies of hydrides' and HCl's sticking on Si(001) and Ge(001), with zero-point terms added and the lowest of our mechanisms for each, r²SCAN+rVV10 was off by 0.33 eV on average (98% of their mean size), and too low in each. On the same structures the error was 0.26 eV (77%) in HSE06-D3(BJ), 0.21 eV (62%) in rev-vdW-DF2, 0.19 eV (57%) in RPBE. An apparent activation energy of sticking is only a rough measure of the saddle's energy from the gas.", "In 94 random steps of this kind, a second search with two to four times the tries found a path more than 0.1 eV lower, or one with no barrier, in 6, where barriers averaged 1.0 eV. Six slower ones hadn't ended, and neither search can find a mechanism that wasn't among its routes.", "On our structures, mostly of non-metals, VASP's single points repeated 133 of r²SCAN+rVV10's barriers to 0.008 eV on average (1% of their mean size), and 159 reaction energies to 0.012 eV (1%). A finer k-mesh moved such values by under 0.01 eV on average (under 1%), and by 0.17 eV at most.", "Energies are electronic ones, extrapolated to no smearing, with no zero-point, thermal or entropy terms and no spin–orbit coupling. They hold for this slab and coverage, and the slab's size wasn't varied for this case."], "reacting_bonds": {"site_and_mechanism": "ZnC₂H₅ goes to a surface As atom and C₂H₅ to the other", "bonds_to_form": ["Zn125–As4", "C126–As6"], "bonds_to_break": ["Zn125–C126"], "bonds_free_to_break_or_stay": ["As4–As6"]}, "outcome": "One saddle was found on the path.", "values": [{"quantity": "barrier", "definition": "The energy of the saddle less that of the path's start.", "eV": null}, {"quantity": "saddle's energy from the gas", "definition": "The energy of the saddle less that of the reactants apart. It's negative where the saddle lies below the gas's level.", "eV": null}, {"quantity": "reverse barrier", "definition": "The energy of the saddle less that of the path's end.", "eV": null}, {"quantity": "largest rise", "definition": "Each method's own largest rise from one state to a later one, between the reactants and the products, among the states that it calculated. In r²SCAN+rVV10 it's from the path's start to the saddle.", "eV": null}, {"quantity": "adsorption energy", "definition": "The energy of the path's start less that of the reactants apart. It's negative where the gas binds, before it reacts. Only places near the reacting sites were searched.", "eV": {"r²SCAN+rVV10": -0.72, "HSE06-D3(BJ)": -0.83, "rev-vdW-DF2": -0.54, "RPBE": 0.48}, "agreement": "The slab's 3 methods with dispersion agree on the sign, and span 0.29 eV, or 40% of r²SCAN+rVV10's value. RPBE, without dispersion, has the opposite sign to r²SCAN+rVV10."}, {"quantity": "reaction energy", "definition": "The energy of the path's end less that of the reactants apart. It's negative where the step releases energy. The product is the minimum in which this path ends, and may not be the lowest.", "eV": {"r²SCAN+rVV10": -1.38, "HSE06-D3(BJ)": -1.57, "rev-vdW-DF2": -0.99, "RPBE": 0.06}, "agreement": "The slab's 3 methods with dispersion agree on the sign, and span 0.58 eV, or 42% of r²SCAN+rVV10's value. RPBE, without dispersion, has the opposite sign to r²SCAN+rVV10."}, {"quantity": "reaction energy to the lowest product found", "definition": "The same equation's energy, to the lowest product of a separate search over sites and conformers, which a learned potential proposed and DFT relaxed. No path to that product was calculated. This case's series take this value. Its route or site, before it relaxed: ZnC₂H₅ goes to a surface As atom and C₂H₅ to the other. In it As4 is bonded to Ga14, Zn125 and Ga13; As6 is bonded to C126, Ga17, Ga16 and Zn125; Zn125 is bonded to C133, As4 and As6; C126 is bonded to H132, H131, C127 and As6.", "eV": {"r²SCAN+rVV10": -1.45, "HSE06-D3(BJ)": -1.63, "rev-vdW-DF2": -1.08, "RPBE": -0.09}, "agreement": "The slab's 3 methods with dispersion agree on the sign, and span 0.55 eV, or 38% of r²SCAN+rVV10's value. RPBE, without dispersion, has the same sign as r²SCAN+rVV10."}], "notes": ["No rate is given, since the barrier or the vibrations that were calculated don't support one."], "states": {"about": "All of these are r²SCAN+rVV10's, unless a key names another method. An atom's number is its place in the cell, and a bonded neighbour is any atom within about 1.3 times the sum of the covalent radii, which at a saddle can be a mere contact. Energies count from the surface before the step, with any arriving gas far away. An imaginary wavenumber is from DFT's curvature along a direction that the optimiser's model gave, so its size is a lower limit. Bader's charges are left out where their basins were doubtful, and on a slab with covalent bonds between like atoms, where their signs can mislead. Löwdin's are on another scale, and are too positive by the electrons that their orbitals miss, as their mean shows. A slab's gap and edges are those of the whole thin slab at its k-points, surface states and underside included, so they aren't the material's own. Those points omit Γ, so they can overstate even the slab's gap, and serve only to compare states. Where a molecule has no bound empty level, its LUMO is a state of its box. The dipole is the whole cell's, and is positive where its positive end is on top.", "in_order": [{"state": "the surface before the step", "is": "a minimum", "lengths_Å": {"As4–As6": 2.51}, "bonded_neighbours_Å": {"As4": "Ga14 2.39, Ga13 2.52, As6 2.51", "As6": "Ga17 2.39, Ga16 2.52, As4 2.51"}, "loewdin_charges_e": {"As4": -0.03, "As6": -0.03, "mean of all atoms": 0.03}, "gap_eV": {"r²SCAN+rVV10": 1.57, "HSE06-D3(BJ)": 2.01}, "band_edges_from_the_vacuum_eV": {"r²SCAN+rVV10": {"highest_filled": -5.35, "lowest_empty": -3.77}, "HSE06-D3(BJ)": {"highest_filled": -5.56, "lowest_empty": -3.55}}, "dipole_e_Å": -0.84}, {"state": "the arriving gas", "is": "a molecule of ZnC₄H₁₀", "lengths_Å": {"Zn125–C126": 1.93}, "bonded_neighbours_Å": {"Zn125": "C133 1.93, C126 1.93", "C126": "H132 1.10, H131 1.10, C127 1.53, Zn125 1.93"}, "loewdin_charges_e": {"Zn125": 1.12, "C126": -0.78, "mean of all atoms": 0.04}, "homo_lumo_gap_eV": {"r²SCAN+rVV10": 5.11, "HSE06-D3(BJ)": 5.47}}, {"state": "the path's start", "is": "a minimum", "energy_eV": -0.72, "lengths_Å": {"Zn125–As4": 5.53, "C126–As6": 3.57, "Zn125–C126": 1.95, "As4–As6": 2.51}, "bonded_neighbours_Å": {"As4": "Ga14 2.38, Ga13 2.52, As6 2.51", "As6": "Ga17 2.39, Ga16 2.53, As4 2.51", "Zn125": "C126 1.95, C133 1.96, As8 3.00", "C126": "H131 1.10, H132 1.10, C127 1.53, Zn125 1.95"}, "loewdin_charges_e": {"As4": -0.04, "As6": -0.08, "Zn125": 1.17, "C126": -0.74, "mean of all atoms": 0.03}, "gap_eV": {"r²SCAN+rVV10": 1.58, "HSE06-D3(BJ)": 2.02}, "dipole_e_Å": -0.71, "other_bonds_since_the_reactants": "As8–Zn125 formed"}, {"state": "the saddle", "is": "a saddle", "energy_eV": 0.55, "lengths_Å": {"Zn125–As4": 5.22, "C126–As6": 2.25, "Zn125–C126": 2.29, "As4–As6": 3.27}, "angles_deg": {"C126–Zn125–As4": 82, "As6–As4–Zn125": 21, "Zn125–C126–As6": 65, "As4–As6–C126": 157}, "imaginary_wavenumber_per_cm": 92, "bonded_neighbours_Å": {"As4": "Ga14 2.30, Ga13 2.40", "As6": "C126 2.25, Zn125 2.45, Ga17 2.47, Ga16 2.60", "Zn125": "C133 1.94, C126 2.29, As6 2.45, Ga17 2.68", "C126": "H132 1.09, H131 1.11, C127 1.52, As6 2.25, Zn125 2.29"}, "loewdin_charges_e": {"As4": -0.26, "As6": -0.05, "Zn125": 1.25, "C126": -0.49, "mean of all atoms": 0.03}, "gap_eV": {"r²SCAN+rVV10": 0.92, "HSE06-D3(BJ)": 1.29}, "dipole_e_Å": -0.47, "other_bonds_since_the_reactants": "As6–Zn125 and Ga17–Zn125 formed"}, {"state": "the path's end", "is": "a minimum", "energy_eV": -1.38, "lengths_Å": {"Zn125–As4": 2.41, "C126–As6": 1.99, "Zn125–C126": 3.93, "As4–As6": 4.12}, "bonded_neighbours_Å": {"As4": "Ga14 2.35, Ga13 2.46, Zn125 2.41", "As6": "C126 1.99, Ga17 2.39, Ga16 2.45, Zn125 2.52", "Zn125": "C133 1.98, As4 2.41, As6 2.52", "C126": "H131 1.09, H132 1.09, C127 1.52, As6 1.99"}, "loewdin_charges_e": {"As4": -0.44, "As6": -0.05, "Zn125": 1.2, "C126": -0.38, "mean of all atoms": 0.03}, "gap_eV": {"r²SCAN+rVV10": 1.6, "HSE06-D3(BJ)": 2.04}, "dipole_e_Å": -0.52, "other_bonds_since_the_reactants": "As6–Zn125 formed"}]}, "structures": {"about": "Positions in Å of the reacting groups and the atoms that hold them, with the vacuum along +z. The slab is periodic in its plane, so two bonded atoms may be printed a cell apart. The minima and saddles are r²SCAN+rVV10's.", "the path's start": "As4 8.03 6.70 15.60; As6 8.04 9.21 15.60; As8 8.00 14.74 15.59; Ga13 6.08 6.18 14.10; Ga14 9.48 6.12 13.79; Ga16 6.08 9.78 14.12; Ga17 9.48 9.83 13.81; Zn125 8.53 12.06 16.84; C126 6.63 12.02 17.29; C127 6.25 10.98 18.35; H128 5.19 11.02 18.59; H129 6.48 9.97 18.03; H130 6.80 11.15 19.28; H131 6.36 13.02 17.63; H132 6.03 11.86 16.38; C133 10.49 11.98 16.73; C134 11.30 13.24 16.45; H135 12.38 13.07 16.57; H136 11.19 13.58 15.41; H137 11.01 14.08 17.08; H138 10.76 11.59 17.72; H139 10.78 11.18 16.03", "the saddle": "As4 8.00 6.24 15.75; As6 7.98 9.52 15.74; As8 8.01 14.84 15.59; Ga13 6.17 6.10 14.21; Ga14 9.39 5.99 13.94; Ga16 6.04 9.81 14.04; Ga17 9.40 9.85 13.76; Zn125 9.77 11.15 16.08; C126 7.57 11.59 16.50; C127 7.07 11.35 17.91; H128 6.65 12.27 18.34; H129 6.29 10.59 17.93; H130 7.87 11.01 18.57; H131 8.26 12.47 16.51; H132 6.78 11.90 15.81; C133 11.52 11.83 16.59; C134 11.88 13.22 16.07; H135 12.88 13.52 16.41; H136 11.91 13.24 14.97; H137 11.18 13.98 16.41; H138 11.54 11.81 17.68; H139 12.25 11.09 16.25", "the path's end": "As4 8.01 5.62 15.70; As6 7.89 9.74 15.55; As8 8.02 14.80 15.60; Ga13 6.11 6.12 14.21; Ga14 9.45 5.91 13.86; Ga16 5.94 9.89 14.07; Ga17 9.52 9.96 13.82; Zn125 9.11 7.68 16.33; C126 8.00 11.44 16.58; C127 8.20 11.16 18.06; H128 8.26 12.10 18.62; H129 7.37 10.58 18.47; H130 9.12 10.61 18.24; H131 8.82 12.03 16.17; H132 7.07 11.98 16.40; C133 10.91 8.25 16.93; C134 11.47 9.47 16.21; H135 12.50 9.71 16.50; H136 11.52 9.31 15.12; H137 10.88 10.37 16.40; H138 10.85 8.44 18.01; H139 11.59 7.40 16.81"}, "run_times": ["relaxations with the learned potential PET-MAD and D3(BJ) (124 atoms): 31 s on 8 vCPUs (AMD EPYC).", "search for the step's paths with the learned potential PET-MAD and D3(BJ), 2 runs (139 atoms): 2,482 to 4,299 s each on 16 vCPUs (AMD EPYC).", "r²SCAN+rVV10 relaxation in our DFT code, with the learned potential PET-MAD choosing the steps, 10 runs (124 to 139 atoms): 123 to 872 s each on 16 vCPUs (AMD EPYC, Intel Xeon).", "r²SCAN+rVV10 single point in our DFT code, with a search for lower electronic states, 13 runs (124 to 139 atoms): 259 to 891 s each on 16 vCPUs (AMD EPYC, AMD EPYC 9755, Intel Xeon).", "r²SCAN+rVV10 relaxation of a molecule in our DFT code, with the learned potential PET-MAD choosing the steps (15 atoms): 31 s on 8 vCPUs (AMD EPYC).", "r²SCAN+rVV10 single point of a molecule in our DFT code, with a search for lower electronic states (15 atoms): 25 s on 8 vCPUs (AMD EPYC).", "r²SCAN+rVV10 search for saddles and their ends in our DFT code, with the learned potential PET-MAD choosing the steps, 2 runs (139 atoms): 2,797 to 35,164 s each on 16 vCPUs (AMD EPYC, Intel Xeon).", "search for the lowest product with the learned potential PET-MAD and D3(BJ) (139 atoms): 955 s on 16 vCPUs (AMD EPYC).", "rev-vdW-DF2 single point of a molecule in our DFT code, with a search for lower electronic states (15 atoms): 20 s on 8 vCPUs (AMD EPYC).", "RPBE single point of a molecule in our DFT code, with a search for lower electronic states (15 atoms): 10 s on 8 vCPUs (AMD EPYC).", "HSE06-D3(BJ) single point of a molecule in our DFT code, with a search for lower electronic states (15 atoms): 30 s on 8 vCPUs (AMD EPYC).", "ωB97M-V single point of a molecule in our DFT code, with a search for lower electronic states (15 atoms): 63 s on 8 vCPUs (AMD EPYC).", "rev-vdW-DF2 single point in our DFT code, with a search for lower electronic states, 3 runs (124 to 139 atoms): 205 to 332 s each on 16 vCPUs (AMD EPYC, AMD EPYC 9755).", "RPBE single point in our DFT code, with a search for lower electronic states, 3 runs (124 to 139 atoms): 142 to 288 s each on 16 vCPUs (AMD EPYC, AMD EPYC 9755).", "a run of our DFT code that needed more memory, 2 runs (124 atoms): 432 to 1,515 s each on 16 vCPUs (AMD EPYC, Intel Xeon).", "HSE06-D3(BJ) single point in our DFT code, with a search for lower electronic states (124 atoms): 2,508 s on 32 vCPUs (Intel Xeon).", "ωB97M-V single point in our DFT code, with a search for lower electronic states (124 atoms): 3,256 s on 32 vCPUs (AMD EPYC).", "HSE06-D3(BJ) single point in our DFT code, with a search for lower electronic states, 2 runs (139 atoms): 41 to 43 s each on one H100.", "ωB97M-V single point in our DFT code, with a search for lower electronic states, 2 runs (139 atoms): 127 to 132 s each on one H100.", "r²SCAN+rVV10 force constants by finite differences in our DFT code, 6 runs (124 to 139 atoms): 1,491 to 8,988 s each on 16 vCPUs (Intel Xeon, Intel Xeon Platinum 8375C).", "r²SCAN+rVV10 force constants by finite differences in our DFT code (15 atoms): 206 s on 8 vCPUs (AMD EPYC).", "rev-vdW-DF2 single points on 3 structures in our DFT code, with a search for lower electronic states (139 atoms): 1,088 s on 16 vCPUs (Intel Xeon).", "RPBE single points on 3 structures in our DFT code, with a search for lower electronic states (139 atoms): 697 s on 16 vCPUs (Intel Xeon).", "HSE06-D3(BJ) single points on 3 structures in our DFT code, with a search for lower electronic states (139 atoms): 122 s on one H100."]}